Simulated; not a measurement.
{"formula": "V3CrMn", "space_group": "Cmcm", "property": "plasma frequency and Fermi velocity", "method": {"name": "r²SCAN", "program": "The DFT code and BoltzTraP2 26.3.1", "known_error": "In our tests on 28 metals, its plasma frequencies missed the measured ones by 13% in the median and were mostly too high, most of all in the magnets Fe and FeSn, at 1.7 and 2.6 times the measured."}, "notes": ["BoltzTraP2 interpolated the bands from 735 irreducible k-points. The sums over the Fermi surface are at 300 K, without spin–orbit coupling. The plasma frequency is Drude's, unscreened. All electrons are taken to have one mean free path λ, which isn't calculated. Correlations that make electrons heavier are left out.", "These are the figures of the magnetic order that is given, and can change much with that order.", "The remaining notes are on the crystal's structure and ground state.", "r²SCAN puts the magnetic metals Cr, Fe and Co too low in energy beside many of their compounds, so one that has been made can seem unstable, most of all where that element is among its competing phases.", "r²SCAN can give a metal moments that are too large, or that the real one lacks, and can choose the wrong order."], "values": {"plasma_frequency_eV": 5.1, "rms_fermi_velocity_1e5_m_per_s": 4.58, "resistivity_times_mean_free_path_1e-16_ohm_m2": 9.57, "lowest_plasma_frequency_eV": 3.8, "highest_plasma_frequency_eV": 5.81, "resistivity_times_mean_free_path_along_best_axis_1e-16_ohm_m2": 7.61, "resistivity_times_mean_free_path_along_worst_axis_1e-16_ohm_m2": 17.3, "spin_polarisation_of_current_percent": -28}, "structure": {"cell": {"a": 4.12, "b": 14.728, "c": 4.125}, "sites": [["V", "4c", 0, 0.0529, 0.25], ["V", "4c", 0, 0.2503, 0.25], ["V", "4c", 0, 0.4475, 0.25], ["Cr", "4c", 0, 0.6502, 0.25], ["Mn", "4c", 0, 0.849, 0.25]], "relaxed_in": "r²SCAN", "starting_structure": "a calculated one from the Alexandria database"}, "ground_state": {"method": "r²SCAN", "program": "dft", "energy_above_hull_meV_per_atom": 12, "magnetic_order": "ferrimagnetic"}, "notes_on_the_results": {"notes": ["The plasma frequency is 5.81 eV along c, 5.47 along a and 3.80 along b, with a root mean square of 5.10.", "The resistivity times λ is 7.61 × 10⁻¹⁶ Ω m² along c, 8.05 along a and 17.3 along b, with a harmonic mean of 9.57.", "The mean plasma frequency is 3.07 eV for the majority spin and 4.08 eV for the minority spin, which add in squares. In these sums the two spins have 0.20 and 0.39 states per eV and atom, with root-mean-square velocities of 4.76 and 4.49 × 10⁵ m/s. With one relaxation time, the current's spin polarisation is 28%, in favour of the minority spin."]}, "run_times": {"this_property": ["r²SCAN single point with band energies, 6 runs (10 atoms, 720 k-points, spin-polarised): from 65 s (bands at 116 k-points) to 2.4 min (bands at 320 k-points) on 16 vCPUs (AMD EPYC), summing to 9.4 min.", "BoltzTraP2, band interpolation and Boltzmann transport, 3 runs (10 atoms): from 7 s (19 bands, 116 irreducible k-points) to 11 s (20 bands, 735 irreducible k-points) on 4 vCPUs (AMD EPYC), summing to 27 s.", "Together these used 2.5 vCPU-hours."]}}